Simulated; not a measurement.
{"formula": "AgScS2", "space_group": "P-3m1", "property": "surface energy and band edges", "of": {"face": "(1 0 -1 3)", "termination": "half a plane of Ag, with S at 0.28 Å beneath it as cut"}, "method": {"name": "r²SCAN on a slab", "program": "dft"}, "notes": ["The cut leaves half of one plane on each side, and a face that ends in a whole plane can have very different values.", "The slab is bare and stoichiometric. A learned potential (PET-OMat) chose its cut and starting positions, from which r²SCAN relaxed it, with its middle held.", "The remaining notes are on the crystal's structure and ground state.", "r²SCAN puts Cu's and Ag's filled d levels too high, so such a compound's gap is typically 0.6 to 1.1 eV too narrow, and can close."], "caution": "Some of these results are doubtful; see the notes after them.", "structure": {"cell": {"a": 3.718, "c": 6.434}, "sites": [["Ag", "1a", 0, 0, 0], ["Sc", "1b", 0, 0, 0.5], ["S", "2d", "1/3", "2/3", 0.2739]], "relaxed_in": "r²SCAN", "starting_structure": "a calculated one from the Open Quantum Materials Database", "slab": {"atoms": 56, "thickness_A": 12.5, "surface_cell": {"a": 7.44, "b": 11.75, "gamma": 80.9}}}, "values": {"surface_energy_J_per_m2": null, "ionisation_energy_eV": null, "electron_affinity_eV": null}, "ground_state": {"method": "r²SCAN", "program": "dft", "energy_above_hull_meV_per_atom": 0, "magnetic_order": "none"}, "notes_on_the_results": {"notes": ["More than 3.5 Å below the face, neighbouring atoms move 2.0 Å against each other as the slab relaxes, so it may no longer be a piece of this crystal. So its figures are unreliable, and none is given as a value.", "The cut breaks 16.2 Ag–S (2.78 Å) and 4.6 Sc–S (2.59 Å) bonds per nm², besides 7.0 Ag–Sc (3.22 Å) contacts, for the two new faces together."], "on_the_method": {"known_error": "None applies, since it gives no value."}}, "run_times": {"this_property": ["The learned potential PET-OMat, first guess at the structure, which DFT may not use (4 atoms): 9 s on 4 vCPUs (AMD EPYC).", "The learned potential PET-OMat, screening and relaxations of candidate slabs, 3 runs (at most 128 atoms): from 55 s (1 face) to 4.2 min (12 faces) on 16 vCPUs (AMD EPYC), summing to 6.3 min.", "r²SCAN relaxation in a fixed cell, 5 runs (cell with vacuum): from 20 s (28 atoms, 10 k-points, 7 steps) to 45 s (56 atoms, 9 k-points, 5 steps) on 16 vCPUs (AMD EPYC), summing to 2.6 min.", "r²SCAN single point, 5 runs (cell with vacuum): from 14 s (28 atoms, 18 k-points) to 21 s (40 atoms, 18 k-points) on 16 vCPUs (AMD EPYC), summing to 92 s.", "r²SCAN single point, 5 runs: from 7 s (4 atoms, 198 k-points) to 20 s (40 atoms, 4 k-points, cell with vacuum) on 4 vCPUs (AMD EPYC), summing to 62 s.", "r²SCAN single point with band energies, 2 runs (cell with vacuum): 29 s (40 atoms, 18 k-points, bands at 21 k-points) and 47 s (56 atoms, 9 k-points, bands at 20 k-points) on 16 vCPUs (AMD EPYC).", "r²SCAN single point with band energies, 2 runs (4 atoms, bands at 1 k-point): 4 s (144 k-points) and 5 s (243 k-points) on 4 vCPUs (AMD EPYC).", "HSE06 single point with band energies (4 atoms, 243 k-points, bands at 3 k-points): 15 s on 16 vCPUs (AMD EPYC).", "HSE06 single point, 2 runs (cell with vacuum): 44 s (28 atoms, 8 k-points) and 61 s (40 atoms, 4 k-points) on 16 vCPUs (AMD EPYC).", "Together these used 3.7 vCPU-hours.", "These runs were for 3 cuts of its faces together."]}}